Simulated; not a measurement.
{"formula": "Ti6NbBi", "space_group": "Amm2", "property": "Bader charges", "method": {"name": "r²SCAN, with Bader's analysis of the density", "program": "our DFT code", "known_error": "In our tests on over 100 crystals, our DFT code's and VASP's mean charges of an element differed by 0.01 e in the median, and by about 0.3 e at most, in perchlorates, where our DFT code's match a calculation with all the electrons."}, "notes": ["Sites are numbered by element in the order of the structure's list, and are given only where an element's atoms differ by 0.05 e or more.", "A Bader charge is not an oxidation state: in a salt it's usually smaller, and in an alloy it also counts how the atoms share the space.", "Our own script averages the atoms' charges, and gives any maximum of the density on a bond between two like atoms of a non-metal or metalloid to those atoms.", "Electrons between the atoms, as in an electride, count as an atom's unless the density has a maximum there.", "The values leave out spin–orbit coupling.", "The remaining notes are on the crystal's structure and ground state.", "r²SCAN can give a metal moments that are too large, or that the real one lacks, and can choose the wrong order."], "structure": {"cell": {"a": 4.577, "b": 6.741, "c": 9.45}, "sites": [["Ti", "2a", 0, 0, 0], ["Ti", "2b", 0.5, 0, 0.2309], ["Ti", "4d", 0, 0.2213, 0.2451], ["Ti", "4e", 0.5, 0.2398, 0.4882], ["Nb", "2a", 0, 0, 0.4909], ["Bi", "2b", 0.5, 0, 0.7426]], "relaxed_in": "r²SCAN", "starting_structure": "a calculated one from the Alexandria database"}, "values": {"mean_charges_e": {"Ti": 0.44, "Nb": -1.15, "Bi": -1.51}, "charges_of_unlike_sites_e": {"Ti1": 0.37, "Ti2": 0.36, "Ti3": 0.37, "Ti4": 0.59}, "mean_basin_volumes_Å3": {"Ti": 15.1, "Nb": 25.1, "Bi": 30.0}}, "ground_state": {"method": "r²SCAN", "program": "our DFT code", "energy_above_hull_meV_per_atom": 38, "magnetic_order": "antiferromagnetic"}, "run_times": {"this_property": ["Our DFT code, r²SCAN single point with Bader charges (16 atoms, 324 k-points, spin-polarised): 99 s on 16 vCPUs (AMD EPYC)."]}}